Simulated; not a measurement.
{"formula": "Fr2KBr3", "space_group": "P-3m1", "property": "band gap", "method": {"name": "HSE06, without phonons or spin–orbit coupling, but for the values that name the coupling", "program": "dft"}, "notes": ["The change that spin–orbit coupling makes to the gap is from HSE06 made self-consistent with it.", "The remaining notes are on the crystal's structure and ground state.", "Nearly all the compounds of Fr from which the hull is built are copies of like elements' compounds, so a missing competing phase is likelier than usual."], "values": {"band_gap_eV": 5.1, "gap_type": "direct", "valence_top_at": "Γ", "conduction_bottom_at": "Γ", "least_direct_gap_eV": 5.1, "band_gap_with_spin_orbit_eV": 4.89, "least_direct_gap_with_spin_orbit_eV": 4.89}, "structure": {"cell": {"a": 4.946, "c": 12.576}, "sites": [["Fr", "2d", "1/3", "2/3", 0.3188], ["K", "1a", 0, 0, 0], ["Br", "1b", 0, 0, 0.5], ["Br", "2d", "1/3", "2/3", 0.8629]], "relaxed_in": "r²SCAN+rVV10", "starting_structure": "a guess, made by putting other elements into another crystal's structure, with its cell estimated from like compounds, by learned potentials and a fit to DFT's volumes"}, "ground_state": {"method": "r²SCAN+rVV10", "program": "dft", "energy_above_hull_meV_per_atom": 49, "band_gap_eV": 4.42, "band_gap_with_spin_orbit_eV": 4.24, "magnetic_order": "none"}, "notes_on_the_results": {"on_the_method": {"known_error": "In our tests on ten ionic halides to which it gave 4 to 6 eV, HSE06 was 1.1 to 2.6 eV narrower than the measured band gap."}}, "run_times": {"this_property": ["HSE06 single point with band energies (6 atoms, 36 k-points, bands at 4 k-points): 18 s on 16 vCPUs (Intel Xeon).", "HSE06 single point (6 atoms, 36 k-points): 20 s on 16 vCPUs (Intel Xeon).", "HSE06+SOC single point (6 atoms, 36 k-points): 3.2 min on 32 vCPUs (AMD EPYC).", "Together these used 1.9 vCPU-hours."]}}